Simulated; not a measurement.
{"formula": "NiO", "space_group": "Fm-3m", "property": "the electronic and static permittivities, Born charges and optical vibrations at Γ", "method": {"name": "the dielectric response, starting from the crystal as relaxed in BLYP", "program": "our DFT code", "run_in": "BLYP", "as_run": ["Our DFT code calculated the response to a field and the vibrations at Γ by perturbation theory in BLYP, for the relaxed crystal, in its magnetic order and averaged over that order's domains."], "by_quantity": ["birefringence: BLYP, of the electrons alone, at long wavelengths; in size", "refractive index: BLYP, of the electrons alone, at long wavelengths"], "in_general": "Perturbation theory gives the electronic permittivity and, except in most magnets, the Born charges. Where it can't take the ground state's functional, another stands in. Harmonic vibrations give the ions' part. Against measurements, r²SCAN's electronic permittivity was typically 5% off (HSE06's 2%), at worst 31% high or 66% low, and the top frequency 3%. Across 120 crystals, r²SCAN's static permittivity was typically 4% off below 20, and 21% above. Our DFT code gives the electrons' response and force constants. A repeat uses VASP. Our own scripts take slopes where runs give only forces or Berry phases, impose symmetry and sum rules, find the modes, and apply Gonze and Lee's formulas.", "caveats": ["In our tests r²SCAN's ε∞ was 7% above measurement in GaAs, but 29% in Cu₂O, whose band edge has d states."]}, "notes": ["Our DFT code calculated the response to a field and the vibrations at Γ by perturbation theory in BLYP, for the relaxed crystal, in its magnetic order and averaged over that order's domains."], "caution": "Some of these results are doubtful; see the notes after them.", "structure": {"cell": {"a": 4.252}, "sites": [["Ni", "4a", 0, 0, 0], ["O", "4b", 0.5, 0.5, 0.5]], "relaxed_in": "BLYP", "starting_structure": "a measured one from the Crystallography Open Database"}, "values": {"electronic_permittivity": 16.37, "static_permittivity": 29.2, "refractive_index": 4.047, "birefringence": 0, "lowest_optical_vibration_at_Γ_in_cm⁻¹": 302, "highest_vibration_at_Γ_without_the_longitudinal_shift_in_cm⁻¹": 302, "highest_vibration_at_Γ_with_the_longitudinal_shift_in_cm⁻¹": 403}, "notes_on_the_results": {"notes": ["Electronic permittivity ε∞, with the ions held: 16.37. Well below the gap and above the vibrations, the mean gives a refractive index of 4.047. In BLYP, whose gaps are usually too narrow, the least direct gap is only 1.15 eV, so the index and the figures that follow from it may be too large. In our tests r²SCAN's ε∞ was 7% above measurement in GaAs, but 29% in Cu₂O, whose band edge has d states.", "Born charges in e, as means over directions: Ni +2.39, O −2.39.", "Static permittivity, with the ions free and the cell held: 29.2. The ions' part comes from the vibration at 302 cm⁻¹, whose kinetic energy is 79% O and 21% Ni.", "Optical vibrations at Γ, without the longitudinal shift, in cm⁻¹: 302* (×3). Those marked * are infrared-active. With the field that a long polar wave brings, the highest frequency in any direction is 403 cm⁻¹."], "on_the_method": {"caveats": ["In BLYP, whose gaps are usually too narrow, the least direct gap is only 1.15 eV, so the index and the figures that follow from it may be too large."]}}, "run_times": {"this_calculation": ["Our DFT code, BLYP DFPT Γ-point phonons, permittivity and Born charges with their ground state (4 atoms, 500 k-points, 600-point k-mesh for the field's response in a reduced basis, spin-polarised): 2.0 min on 4 vCPUs (Intel Xeon)."]}}